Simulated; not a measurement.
{"step": "TaH3(NH3)Cp2* → TaH2(NH3)Cp2* + H*", "abbreviations": {"Cp": "cyclopentadienyl, C5H5"}, "face": "ε-TaN(10-11)", "about": "Part of a network of reactions for the thermal atomic layer deposition of TaN on itself. The slab was cut from the crystal at rev-vdW-DF2's lattice (a = 5.210, c = 2.913 Å), and is 9.2 Å thick, with its lowest 58% of atoms held and N outermost. In rev-vdW-DF2 it had the lowest surface energy of 12 endings with the film's own formula, of 4 low-index faces that aren't polar, each in its smallest cell. In rev-vdW-DF2's tests of this slab with Cl, CO and an adatom, a finer k-mesh than the energies' moved an energy of adsorption by up to 0.02 eV (0.7%), a wider cell (where the site was the same) by 0.006 eV (0.3%), and more held layers by 0.03 eV (1.1%), where the percentages are of those energies' mean size. Vibrations are taken on a rigid slab, so by the reduced mass the stretch of a bond to one of its N, other than H's, can be a quarter or more too low. The film is taken to be this form of the crystal, though it may grow in another, or be amorphous.", "method": "Plane-wave PAW DFT in our DFT code. rev-vdW-DF2 made the structures and vibrations, from starts that learned potentials proposed, and r²SCAN+rVV10, optB88-vdW and RPBE are single points on those structures. optB88-vdW is close kin to rev-vdW-DF2, so their agreement shows little, and RPBE has no dispersion, so it binds large fragments too weakly. A star marks what is adsorbed. Each fragment is alone in its cell on a clean face, where a film that grows is crowded and rough. Energies are electronic, with no zero-point energy unless they say so. The slab is Ta84N84, with its lowest 98 atoms held, in a cell of 1.96 nm² by 27.5 Å, with a dipole correction. Its k-mesh is 2×2 shifted for structures and 2×2 shifted for energies, which are extrapolated from a Gaussian smearing of 0.2 eV. Each energy had a search for lower electronic states. rev-vdW-DF2's also tested for a magnet, and the other methods have spin only where it found one. Wavenumbers are with the slab held still, so by the reduced mass the stretch of a bond to one of its atoms is too low, by up to about half where that atom is much the lighter. Reactants and products are each at their lowest found, and apart, from runs that aren't among those timed here. Atoms count as bonded within 1.22 times the sum of their covalent radii plus 0.1 Å, and hollows of different stacking aren't told apart.", "search": "The learned potential PET-MAD began 18 scans and 40 guesses with the bonds half made, and refined the lowest, which it also tried at 24 other places. Another learned potential climbed from 32 copies of the lowest tops. A second search began from a low pose of TaH3(NH3)Cp2* that DFT had relaxed. DFT tried 4 of the lowest paths, and a lower one may exist. Moves between sites and conformers are taken to be faster than the step. One calculator jumped between all these structures, which is the likely cause of any warning on its trajectory's energy.", "known_errors": ["Against 15 barriers of small molecules on Ru, Rh, Ir and NiAl, derived from measurements (three are those of functionals that match molecular beams, one of them RPBE), the mean absolute error was 0.41 eV (46% of the mean size) in rev-vdW-DF2, 0.50 (55%) in r²SCAN+rVV10, 0.35 (39%) in optB88-vdW and 0.16 (18%) in RPBE. On average rev-vdW-DF2 put the 7 from the gas 0.56 eV (77%) too low, the 5 splittings on the surface 0.29 eV (31%) too low and the 3 recombinations 0.28 eV (22%) too high. In rev-vdW-DF2, 29 differences between them of over 0.2 eV (0.87 on average) were 58% off, and 86% had the right sign. So rev-vdW-DF2 missed our pass mark (0.2 eV and 25%, with differences under 50% off and 85% right in sign). RPBE met it. Trends between faces are barely tested. No measured case had a halogen, a precursor or a large ligand, or was on Mo or a silicide.", "In all 26 whole reactions that were checked against tabulated enthalpies (of metal halides, carbonyls and RuO₄), all four methods put the way from the gaseous precursor to the film too far uphill, by a mean 1.6 to 1.9 eV a molecule (47% to 57% of the mean size). Their spread doesn't show this error, and how it's shared among the steps is unknown.", "A random 162 steps were searched again on PET-MAD alone, about three times as hard and from another seed. In rev-vdW-DF2 its top was over 0.1 eV lower (about 14% of a typical barrier) in 24, and that much higher in 11. Only 10 of the lower ones were converged saddles that lead to the products, and those were at most 0.5 eV lower.", "As a test of the program alone, VASP made r²SCAN+rVV10 single points on the same structures for 1099 steps of smaller fragments without spin. Its barriers differed from our DFT code's by a mean 0.004 eV (0.6% of their mean size), and by at most 0.03."], "outcome": "The top is a saddle that was converged on DFT's forces, with a negative curvature along its mode. DFT relaxations from its two sides gave the structures before and after it. Those could stop at 0.05 eV/Å, so either may be a shelf and no true minimum.", "top_above_the_reactants_eV": {"rev-vdW-DF2": 0.42, "r²SCAN+rVV10": 0.47, "optB88-vdW": 0.44, "RPBE": 0.37, "range": "0.10 eV, 24% of their mean size (0.05 eV without RPBE)"}, "reaction_energy_eV": {"rev-vdW-DF2": -1.45, "r²SCAN+rVV10": -1.5, "optB88-vdW": -1.43, "RPBE": -1.44, "range": "0.07 eV, 5% of their mean size (0.07 eV without RPBE)", "signs": "agree"}, "rates": {"about": "By transition-state theory, at kT/h over the highest in free energy of the top and the two sides, with no tunnelling, diffusion or count of equivalent paths. Where two fragments meet, a constant is per site, and is to be multiplied by both coverages. The adsorbate's atoms vibrate harmonically on a rigid slab, with imaginary modes and those under 50 cm⁻¹ raised to that, which understates the entropy of what is loosely bound.", "°C": [200, 300, 400], "forward": {"rev-vdW-DF2_zero_point_change_to_the_top_eV": -0.06, "rev-vdW-DF2_prefactor_over_the_top_at_300_°C_per_s": "9.7e+12", "log10_rate_constant_per_s": {"rev-vdW-DF2": [9.1, 9.8, 10.3], "r²SCAN+rVV10": [8.5, 9.3, 9.9], "optB88-vdW": [8.8, 9.6, 10.1], "RPBE": [9.6, 10.3, 10.7], "range": [1.1, 1.0, 0.8], "range_without_RPBE": [0.6, 0.5, 0.4]}}, "backward": {"rev-vdW-DF2_zero_point_change_to_the_top_eV": -0.01, "rev-vdW-DF2_prefactor_over_the_top_at_300_°C_per_s": "1.2e+13", "log10_rate_constant_per_s": {"rev-vdW-DF2": [-6.8, -3.3, -0.9], "r²SCAN+rVV10": [-7.9, -4.2, -1.6], "optB88-vdW": [-6.8, -3.3, -0.9], "RPBE": [-6.2, -2.8, -0.4], "range": [1.7, 1.4, 1.2], "range_without_RPBE": [1.1, 0.9, 0.7]}}}, "in_rev-vdW-DF2": {"apart": {"TaH3(NH3)Cp2*": "Ta to 1 N and 1 Ta; C to 1 Ta (×2); C to 2 Ta (×2); H to 1 Ta; H to 2 Ta", "TaH2(NH3)Cp2*": "Ta to 1 N and 2 Ta; C to 1 Ta (×3); C to 2 Ta; H to 1 Ta (×2)", "H*": "H to 2 Ta"}, "along_the_path": {"before": {"eV_against_the_top_on_the_structures_mesh": -0.42, "parting_Ta1–H24_Å": 2.03, "bonded": "Ta to 1 N and 1 Ta; C to 1 Ta (×2); C to 2 Ta (×2); H to 1 Ta; H to 2 Ta"}, "top": {"eV_against_the_top_on_the_structures_mesh": 0.0, "parting_Ta1–H24_Å": 2.77, "bonded": "Ta to 1 N and 1 Ta; C to 1 Ta (×2); C to 2 Ta (×2); H to 1 Ta (×2)"}, "after": {"eV_against_the_top_on_the_structures_mesh": -0.51, "parting_Ta1–H24_Å": 3.8, "bonded": "Ta to 1 N and 1 Ta; C to 1 Ta (×2); C to 2 Ta (×2); H to 1 Ta; H to 2 Ta"}}, "at_the_top": {"bonds_to_the_slab_Å": {"Ta1–N(s)": [2.13], "Ta1–Ta(s)": [2.98], "C12–Ta(s)": [2.48], "C16–Ta(s)": [2.3, 2.67], "C18–Ta(s)": [2.44, 2.57], "C20–Ta(s)": [2.53], "H22–Ta(s)": [1.9], "H24–Ta(s)": [1.99]}, "own_bonds_Å": {"Ta1–C2": 2.46, "Ta1–C4": 2.42, "C2–C4": 1.42, "Ta1–C6": 2.42, "C4–C6": 1.42, "Ta1–C8": 2.47, "C6–C8": 1.42, "Ta1–C10": 2.49, "C2–C10": 1.42, "C8–C10": 1.42, "Ta1–C14": 2.31, "C12–C14": 1.53, "C14–C16": 1.56, "C16–C18": 1.51, "C12–C20": 1.38, "C18–C20": 1.44, "Ta1–H22": 1.87, "Ta1–H23": 1.76, "Ta1–N25": 2.31}, "bader_charge_e": -0.78, "bader_charges_e": {"Ta1": 1.99, "C2": -0.11, "C4": -0.14, "C6": -0.13, "C8": -0.15, "C10": -0.13, "C12": -0.17, "C14": -0.21, "C16": -0.43, "C18": -0.35, "C20": -0.1, "N25": -1.07}, "work_function_eV": {"clean": 4.27, "with_it": 3.63}, "d_band_centre_of_the_bonded_atoms_when_clean_eV": 0.92, "largest_move_of_a_slab_atom_Å": 0.2, "wavenumbers_cm-1": "687i 54 59 68 98 120 129 144 160 187 226 252 257 271 298 305 309 317 358 366 537 566 591 596 623 660 668 714 728 760 765 793 802 815 820 830 833 834 852 897 903 903 909 952 988 1006 1009 1011 1027 1053 1059 1070 1090 1119 1125 1186 1207 1225 1248 1324 1325 1340 1368 1375 1426 1427 1453 1559 1579 1581 1789 2788 2911 3005 3049 3104 3116 3119 3131 3139 3149 3164 3288 3442", "structure_Å": "Ta1 0.00 0.00 1.97; C2 0.54 -0.04 4.37; H3 -0.08 -0.62 5.05; C4 1.66 -0.53 3.64; H5 2.06 -1.54 3.67; C6 2.18 0.55 2.87; H7 3.05 0.52 2.21; C8 1.38 1.69 3.11; H9 1.53 2.68 2.67; C10 0.38 1.33 4.04; H11 -0.40 1.99 4.43; C12 -1.79 -2.63 2.02; H13 -2.60 -2.00 2.37; C14 -0.31 -2.28 2.16; H15 0.02 -2.59 3.18; C16 0.25 -3.32 1.13; H17 1.32 -3.56 1.25; C18 -0.72 -4.48 1.15; H19 -0.38 -5.50 1.38; C20 -1.95 -3.97 1.69; H21 -2.87 -4.54 1.71; H22 1.39 -0.81 1.02; H23 -1.38 -0.50 2.94; H24 1.76 1.44 0.38; N25 -1.68 1.58 2.00; H26 -1.43 2.55 1.75; H27 -2.16 1.60 2.90; H28 -2.39 1.28 1.29; Ta(s) 1.05 -0.38 -0.80; N(s) -0.84 -0.63 0.12; Ta(s) -1.33 -2.71 -0.42; Ta(s) 1.47 -3.61 -1.22; Ta(s) -1.05 -6.04 -0.86; Ta(s) 0.79 2.91 -0.54"}}, "notes": ["Whatever has over nine atoms other than H is in a wider cell than the rest. Each energy is taken against its own cell's clean slab."], "doubts": ["Some of these results are doubtful; see the notes after them."], "notes_on_the_results": {"doubts": ["TaH3(NH3)Cp2* has a ring that lies on the slab, and holds its Ta by only one carbon, so it's well on the way to splitting.", "TaH2(NH3)Cp2* has a ring that lies on the slab, and holds its Ta by only one carbon, so it's well on the way to splitting."]}, "run_times": ["a search for a fragment's poses with the learned potential PET-MAD (196 atoms): 2,274 s on 16 vCPUs (Intel Xeon).", "a search for a step's saddles with the learned potential PET-MAD, 2 runs (196 atoms): 2,553 to 4,091 s each on 16 vCPUs (AMD EPYC, Intel Xeon).", "rev-vdW-DF2 search for a saddle and its ends in our DFT code, with the learned potential PET-MAD choosing the steps, 3 runs (196 atoms): 8,343 to 8,938 s each on 16 vCPUs (Intel Xeon).", "rev-vdW-DF2 relaxation of a slab in our DFT code (168 atoms): 202 s on 16 vCPUs (Intel Xeon).", "a run of our DFT code that needed more memory, 2 runs (168 to 196 atoms): 312 to 1,447 s each on 16 vCPUs (AMD EPYC, Intel Xeon).", "rev-vdW-DF2 single point on a slab in our DFT code, with a search for lower electronic states, 2 runs (168 to 196 atoms): 890 to 895 s each on 32 vCPUs (AMD EPYC, Intel Xeon).", "r²SCAN+rVV10 single point on a slab in our DFT code, with a search for lower electronic states, 2 runs (168 to 196 atoms): 649 to 1,000 s each on 16 vCPUs (AMD EPYC, Intel Xeon).", "optB88-vdW single point on a slab in our DFT code, with a search for lower electronic states, 2 runs (168 to 196 atoms): 246 to 496 s each on 16 vCPUs (AMD EPYC, Intel Xeon).", "RPBE single point on a slab in our DFT code, with a search for lower electronic states, 2 runs (168 to 196 atoms): 175 to 431 s each on 16 vCPUs (AMD EPYC, Intel Xeon).", "rev-vdW-DF2 single point on a slab in our DFT code, with a search for lower electronic states (168 atoms): 192 s on 16 vCPUs (AMD EPYC).", "searches for saddles and their ends with a learned potential, and not DFT (196 atoms): 46 s on one shared H100.", "rev-vdW-DF2 force constants of an adsorbate by finite differences in our DFT code, 5 runs (196 atoms): 2,546 to 3,914 s each on 16 vCPUs (AMD EPYC, Intel Xeon)."]}